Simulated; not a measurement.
{"formula": "LiPSe2", "space_group": "Cc", "property": "effective masses", "method": {"name": "r²SCAN without spin–orbit coupling or phonons, as the bare bands' conductivity masses, averaged over each edge's carriers at 300 K", "program": "The DFT code and BoltzTraP2 26.3.1", "known_error": "In our tests against HSE06 with spin–orbit coupling, r²SCAN's mean masses were 8% off for the electrons of 12 semiconductors and 13% off for the holes of nine, which were mostly too light."}, "notes": ["A carrier's mass is the harmonic mean over directions.", "The distance to the next band is the least at one k-point, among the states within 0.1 eV of the edge.", "Coordinates of k are in the reciprocal axes of the conventional cell.", "The remaining notes are on the crystal's structure and ground state.", "The gap in r²SCAN is typically 20 to 30% too narrow, by our tests."], "values": {"electron_mass_mₑ": 0.44, "electron_masses_by_direction_mₑ": {"along b": 0.19, "along c": 0.68, "normal to the bc plane": 6.0}, "electron_density_of_states_mass_mₑ": 1.2, "effective_density_of_conduction_states_at_300_K_per_cm3": 3.4e+19, "conduction_bottom_at": "near k = (0, 0.51, 0)", "distance_to_the_next_conduction_band_eV": 1.54, "hole_mass_mₑ": 0.82, "hole_masses_by_direction_mₑ": {"along b": 0.64, "at 8° from c": 0.84, "at 8° from the normal to the bc plane": 1.1}, "hole_density_of_states_mass_mₑ": 1.9, "effective_density_of_valence_states_at_300_K_per_cm3": 6.5e+19, "valence_top_at": "near k = (0.37, 0.54, −0.36)", "distance_to_the_next_valence_band_eV": 0.21}, "structure": {"cell": {"a": 12.273, "b": 5.597, "c": 5.513, "beta": 112.18}, "sites": [["Li", "4a", 0, 0.2253, 0], ["P", "4a", 0.2099, 0.2935, 0.6586], ["Se", "4a", 0.0152, 0.2671, 0.518], ["Se", "4a", 0.2534, 0.3043, 0.2802]], "relaxed_in": "r²SCAN", "starting_structure": "a calculated one, made by putting other elements into a structure from the Materials Project or the Crystallography Open Database and relaxing it with the learned potential PET-OMat"}, "ground_state": {"method": "r²SCAN", "program": "dft", "energy_above_hull_meV_per_atom": 71, "magnetic_order": "none"}, "run_times": {"this_property": ["r²SCAN single point with band energies, 2 runs (8 atoms, 48 k-points): 6 s (bands at 2 k-points) and 27 s (bands at 95 k-points) on 4 vCPUs (Intel Xeon).", "r²SCAN single point with band energies, 4 runs (8 atoms, 48 k-points): from 14 s (bands at 282 k-points) to 27 s (bands at 261 k-points) on 16 vCPUs (Intel Xeon), summing to 80 s.", "BoltzTraP2, band interpolation and Boltzmann transport (8 atoms, 3 bands, 602 irreducible k-points): 7 s on 4 vCPUs (AMD EPYC).", "Together these used 24 vCPU-minutes."]}}